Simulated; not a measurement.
{"formula": "IrO2", "space_group": "P4_2/mnm", "property": "plasma frequency and Fermi velocity", "method": {"name": "r²SCAN", "program": "The DFT code and BoltzTraP2 26.3.1", "known_error": "In our tests on 28 metals, its plasma frequencies missed the measured ones by 13% in the median and were mostly too high, most of all in the magnets Fe and FeSn, at 1.7 and 2.6 times the measured."}, "notes": ["BoltzTraP2 interpolated the bands from 294 irreducible k-points. The sums over the Fermi surface are at 300 K, without spin–orbit coupling. The plasma frequency is Drude's, unscreened. All electrons are taken to have one mean free path λ, which isn't calculated. Correlations that make electrons heavier are left out."], "values": {"plasma_frequency_eV": 3.96, "rms_fermi_velocity_1e5_m_per_s": 3.7, "resistivity_times_mean_free_path_1e-16_ohm_m2": 12.0, "lowest_plasma_frequency_eV": 3.23, "highest_plasma_frequency_eV": 4.27, "resistivity_times_mean_free_path_along_best_axis_1e-16_ohm_m2": 10.7, "resistivity_times_mean_free_path_along_worst_axis_1e-16_ohm_m2": 15.5}, "structure": {"cell": {"a": 4.487, "c": 3.162}, "sites": [["Ir", "2a", 0, 0, 0], ["O", "4f", 0.3086, 0.3086, 0]], "relaxed_in": "r²SCAN", "starting_structure": "a measured one from the Crystallography Open Database"}, "ground_state": {"method": "r²SCAN", "program": "dft", "energy_above_hull_meV_per_atom": 0, "magnetic_order": "none"}, "notes_on_the_results": {"notes": ["The plasma frequency is 4.27 eV in the ab plane and 3.23 along c, with a root mean square of 3.96.", "The resistivity times λ is 10.7 × 10⁻¹⁶ Ω m² in the ab plane and 15.5 along c, with a harmonic mean of 12.0."]}, "run_times": {"this_property": ["r²SCAN single point with band energies, 3 runs (6 atoms, 648 k-points): from 10 s (bands at 125 k-points) to 18 s (bands at 320 k-points) on 4 vCPUs (AMD EPYC), summing to 42 s.", "BoltzTraP2, band interpolation and Boltzmann transport, 2 runs (6 atoms, 3 bands): 4 s (125 irreducible k-points) and 4 s (294 irreducible k-points) on 4 vCPUs (AMD EPYC).", "Together these used 3.3 vCPU-minutes."]}}